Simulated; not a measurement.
{"formula": "Zr6CuIn2", "space_group": "P-62m", "property": "plasma frequency and Fermi velocity", "method": {"name": "r²SCAN", "program": "The DFT code and BoltzTraP2 26.3.1", "known_error": "In our tests on 28 metals, its plasma frequencies missed the measured ones by 13% in the median and were mostly too high, most of all in the magnets Fe and FeSn, at 1.7 and 2.6 times the measured."}, "notes": ["BoltzTraP2 interpolated the bands from 100 irreducible k-points. The sums over the Fermi surface are at 300 K, without spin–orbit coupling. The plasma frequency is Drude's, unscreened. All electrons are taken to have one mean free path λ, which isn't calculated. Correlations that make electrons heavier are left out."], "structure": {"cell": {"a": 8.087, "c": 3.476}, "sites": [["Zr", "3f", 0.3927, 0, 0], ["Zr", "3g", 0.7478, 0, 0.5], ["Cu", "1a", 0, 0, 0], ["In", "2d", "1/3", "2/3", 0.5]], "relaxed_in": "r²SCAN", "starting_structure": "a calculated one from the Alexandria database"}, "values": {"plasma_frequency_eV": 3.64, "rms_fermi_velocity_1e5_m_per_s": 3.35, "resistivity_times_mean_free_path_1e-16_ohm_m2": 13.3, "lowest_plasma_frequency_eV": 1.91, "highest_plasma_frequency_eV": 5.69, "resistivity_times_mean_free_path_along_best_axis_1e-16_ohm_m2": 5.92, "resistivity_times_mean_free_path_along_worst_axis_1e-16_ohm_m2": 35.1}, "ground_state": {"method": "r²SCAN", "program": "dft", "energy_above_hull_meV_per_atom": 62, "magnetic_order": "none"}, "notes_on_the_results": {"notes": ["The plasma frequency is 1.91 eV in the ab plane and 5.69 along c, with a root mean square of 3.64. On their own k-mesh, these sums have 0.99 states per eV and atom at the Fermi level.", "The resistivity times λ is 35.1 × 10⁻¹⁶ Ω m² in the ab plane and 5.92 along c, with a harmonic mean of 13.3."]}, "run_times": {"this_property": ["r²SCAN single point with band energies, 2 runs (9 atoms, 275 k-points): 18 s (bands at 49 k-points) and 25 s (bands at 100 k-points) on 4 vCPUs (AMD EPYC).", "r²SCAN single point with band energies (9 atoms, 275 k-points, bands at 320 k-points): 19 s on 16 vCPUs (AMD EPYC).", "BoltzTraP2, band interpolation and Boltzmann transport, 2 runs (9 atoms, 10 bands): 4 s (49 irreducible k-points) and 4 s (100 irreducible k-points) on 4 vCPUs (AMD EPYC).", "Together these used 8.5 vCPU-minutes."]}}